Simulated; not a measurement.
{"formula": "PuSnCl5", "space_group": "P2_1/m", "property": "electric field gradients and quadrupole couplings", "method": {"name": "r²SCAN+rVV10", "program": "dft", "known_error": "In our tests on 74 crystals, none a known magnet or with a U, 83 quadrupole couplings lay typically 10% from the measured ones, but small ones can be far off, and in four salts with nearly degenerate d orbitals Fe's Mössbauer splittings were mostly 1.6 to 3 times too large."}, "notes": ["The gradients are for atoms at rest. Vzz is the tensor's principal value of largest size. A coupling is the size of eQVzz/h, for the isotope's tabulated quadrupole moment Q (Stone, IAEA, INDC(NDS)-0833, 2021). A site's number counts its element's sites in the structure's order.", "Spin–orbit coupling is left out, which can move the gradients at and beside Pu and Sn. In our tests it moved some heavy elements' by next to nothing, and Bi's in Bi₂Se₃ by over half.", "The gradients are those of the magnetic state, whose order, uneven filling of the orbitals or slight distortion can give a site a gradient or an asymmetry that the structure's symmetry forbids. Where it makes a site's atoms differ, the largest is given. An NQR line leaves out the hyperfine field of that order, which would split it.", "The remaining notes are on the crystal's structure and ground state.", "A partly filled 5f shell has several states in r²SCAN, and a calculation can end in one that is up to 0.1 eV per atom above the lowest, with another gap and another ranking of the magnetic orders.", "r²SCAN puts the filled 5f levels of plutonium too high and the empty ones too low, so the real gap may be much wider than r²SCAN's, as it was by 1.5 to 2 eV in our tests of three dioxides.", "With spin–orbit coupling a gap in r²SCAN+rVV10 is usually too narrow, so it needn't be nearer the real one than the gap without.", "r²SCAN+rVV10 can choose the wrong magnetic order, or give one to a crystal that really has none."], "caution": "Some of these results are doubtful; see the notes after them.", "structure": {"cell": {"a": 7.194, "b": 4.28, "c": 12.416, "beta": 88.66}, "sites": [["Pu", "2e", 0.0647, 0.25, 0.1567], ["Sn", "2e", 0.5704, 0.25, 0.6454], ["Cl", "2e", 0.1502, 0.25, 0.7785], ["Cl", "2e", 0.143, 0.25, 0.3734], ["Cl", "2e", 0.4396, 0.25, 0.1675], ["Cl", "2e", 0.6519, 0.25, 0.4303], ["Cl", "2e", 0.8186, 0.25, 0.9791]], "relaxed_in": "r²SCAN+rVV10", "starting_structure": "a calculated one from the Alexandria database"}, "values": {"sites": {"Pu": {"Vzz_1e21_V_per_m2": null}, "Sn": {"Vzz_1e21_V_per_m2": 5.53, "asymmetry": 0.91}, "Cl1": {"Vzz_1e21_V_per_m2": -5.71, "asymmetry": 0.18, "Vzz_axis": "at 86° to its shortest bond (to Pu)", "isotope": "35Cl", "quadrupole_coupling_size_MHz": 11.3, "highest_NQR_line_MHz": 5.67}, "Cl2": {"Vzz_1e21_V_per_m2": -3.18, "asymmetry": 0.43, "Vzz_axis": "at 66° to its shortest bond (to Pu)", "isotope": "35Cl", "quadrupole_coupling_size_MHz": 6.27, "highest_NQR_line_MHz": 3.23}, "Cl3": {"Vzz_1e21_V_per_m2": -2.87, "asymmetry": 1.0, "isotope": "35Cl", "quadrupole_coupling_size_MHz": 5.67, "highest_NQR_line_MHz": 3.27}, "Cl4": {"Vzz_1e21_V_per_m2": -4.7, "asymmetry": 0.52, "Vzz_axis": "at 69° to its shortest bond (to Sn)", "isotope": "35Cl", "quadrupole_coupling_size_MHz": 9.28, "highest_NQR_line_MHz": 4.84}, "Cl5": {"Vzz_1e21_V_per_m2": -4.68, "asymmetry": 0.57, "Vzz_axis": "at 70° to its shortest bond (to Pu)", "isotope": "35Cl", "quadrupole_coupling_size_MHz": 9.25, "highest_NQR_line_MHz": 4.87}}}, "ground_state": {"method": "r²SCAN+rVV10", "program": "dft", "energy_above_hull_meV_per_atom": 76, "magnetic_order": "ferromagnetic", "kind_of_order_is_decided_in_this_method": false}, "notes_on_the_results": {"notes": ["In 10²¹ V/m², Vzz comes out as −13.6 (asymmetry 0.33) at Pu. That isn't given as a value, since the f shell may be partly filled, and this calculation can't be relied on for which of its orbitals are filled.", "By Löwdin's projections, Cl1's p orbital along the axis of Vzz holds 1.84 electrons, and the two across it 1.76 each on average; Cl4's p orbital along the axis of Vzz holds 1.86 electrons, and the two across it 1.76 each on average; Cl5's p orbital along the axis of Vzz holds 1.82 electrons, and the two across it 1.75 each on average. These counts move charge from anions to cations, so they compare only between sites with like neighbours, and to about 0.03 electron. In our tests an imbalance of under 0.2 electron followed the gradient poorly.", "Where the asymmetry is near 1, Vzz's sign and axis say little.", "The remaining notes are on the crystal's structure and ground state.", "The ground state's moments on plutonium are the spins alone, without the orbital moments that spin–orbit coupling brings. The real moments on plutonium, and their order, may be quite different, or they may vanish.", "The magnetic order is undecided, since the lowest states are too close to rank with confidence."]}, "run_times": {"this_property": ["r²SCAN+rVV10 single point with electric field gradients (14 atoms, 112 k-points, spin-polarised): 58 s on 16 vCPUs (Intel Xeon).", "r²SCAN+rVV10 single point (14 atoms, 112 k-points, spin-polarised): 75 s on 16 vCPUs (Intel Xeon).", "Together these used 35 vCPU-minutes."]}}